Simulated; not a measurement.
{"step": "acac* + O* → CH3C(O)CC(CH3)O* + OH*", "abbreviations": {"acac": "acetylacetonate, C5H7O2"}, "face": "Ir(111)", "about": "Part of a network of reactions for the thermal atomic layer deposition of Ir on itself. The slab was cut from the crystal at rev-vdW-DF2's lattice (a = 3.859 Å), and is 11.1 Å thick, with its lowest 67% of atoms held. In rev-vdW-DF2's tests of this slab with Cl, CO and an adatom, a finer k-mesh than the energies' moved an energy of adsorption by up to 0.02 eV (1.0%), a wider cell (where the site was the same) by 0.05 eV (2.3%), and more held layers by 0.06 eV (2.9%), where the percentages are of those energies' mean size.", "method": "Plane-wave PAW DFT in our DFT code. rev-vdW-DF2 made the structures and vibrations, from starts that learned potentials proposed, and r²SCAN+rVV10, optB88-vdW and RPBE are single points on those structures. optB88-vdW is close kin to rev-vdW-DF2, so their agreement shows little, and RPBE has no dispersion, so it binds large fragments too weakly. A star marks what is adsorbed. Each fragment is alone in its cell on a clean face, where a film that grows is crowded and rough. Energies are electronic, with no zero-point energy unless they say so. The slab is Ir96, with its lowest 64 atoms held, in a cell of 1.03 nm² by 30 Å, with a dipole correction. Its k-mesh is 2×2 shifted for structures and 3×3 shifted for energies, which are extrapolated from a Gaussian smearing of 0.2 eV. Each energy had a search for lower electronic states. rev-vdW-DF2's also tested for a magnet, and the other methods have spin only where it found one. Wavenumbers are with the slab held still, so by the reduced mass the stretch of a bond to one of its atoms is too low, by up to about half where that atom is much the lighter. Reactants and products are each at their lowest found, and apart, from runs that aren't among those timed here. Atoms count as bonded within 1.22 times the sum of their covalent radii plus 0.1 Å, and hollows of different stacking aren't told apart.", "search": "The learned potential PET-MAD began 18 scans and 40 guesses with the bonds half made, and refined the lowest, which it also tried at 24 other places. Another learned potential climbed from 32 copies of the lowest tops. DFT tried 2 of the lowest paths, and a lower one may exist. Moves between sites and conformers are taken to be faster than the step. One calculator jumped between all these structures, which is the likely cause of any warning on its trajectory's energy.", "known_errors": ["Against 15 barriers of small molecules on Ru, Rh, Ir and NiAl, derived from measurements (three are those of functionals that match molecular beams, one of them RPBE), the mean absolute error was 0.41 eV (46% of the mean size) in rev-vdW-DF2, 0.50 (55%) in r²SCAN+rVV10, 0.35 (39%) in optB88-vdW and 0.16 (18%) in RPBE. On average rev-vdW-DF2 put the 7 from the gas 0.56 eV (77%) too low, the 5 splittings on the surface 0.29 eV (31%) too low and the 3 recombinations 0.28 eV (22%) too high. In rev-vdW-DF2, 29 differences between them of over 0.2 eV (0.87 on average) were 58% off, and 86% had the right sign. So rev-vdW-DF2 missed our pass mark (0.2 eV and 25%, with differences under 50% off and 85% right in sign). RPBE met it. Trends between faces are barely tested. No measured case had a halogen, a precursor or a large ligand, or was on Mo or a silicide.", "A random 162 steps were searched again on PET-MAD alone, about three times as hard and from another seed. In rev-vdW-DF2 its top was over 0.1 eV lower (about 14% of a typical barrier) in 24, and that much higher in 11. Only 10 of the lower ones were converged saddles that lead to the products, and those were at most 0.5 eV lower.", "As a test of the program alone, VASP made r²SCAN+rVV10 single points on the same structures for 1099 steps of smaller fragments without spin. Its barriers differed from our DFT code's by a mean 0.004 eV (0.6% of their mean size), and by at most 0.03."], "outcome": "The top is a saddle that was converged on DFT's forces, with a negative curvature along its mode. DFT relaxations from its two sides gave the structures before and after it. Those could stop at 0.05 eV/Å, so either may be a shelf and no true minimum.", "top_above_the_reactants_eV": {"rev-vdW-DF2": 0.83, "r²SCAN+rVV10": 0.88, "optB88-vdW": 0.83, "RPBE": 0.64, "range": "0.24 eV, 30% of their mean size (0.05 eV without RPBE)"}, "reaction_energy_eV": {"rev-vdW-DF2": -0.13, "r²SCAN+rVV10": -0.19, "optB88-vdW": -0.11, "RPBE": -0.26, "range": "0.15 eV, 87% of their mean size (0.08 eV without RPBE)", "signs": "agree"}, "rates": {"about": "By transition-state theory, at kT/h over the highest in free energy of the top and the two sides, with no tunnelling, diffusion or count of equivalent paths. Where two fragments meet, a constant is per site, and is to be multiplied by both coverages. The adsorbate's atoms vibrate harmonically on a rigid slab, with imaginary modes and those under 50 cm⁻¹ raised to that, which understates the entropy of what is loosely bound.", "°C": [200, 300, 400], "forward": {"rev-vdW-DF2_zero_point_change_to_the_top_eV": -0.11, "rev-vdW-DF2_prefactor_over_the_top_at_300_°C_per_s": "2.3e+13", "log10_rate_constant_per_s": {"rev-vdW-DF2": [5.7, 7.0, 8.0], "r²SCAN+rVV10": [5.1, 6.6, 7.7], "optB88-vdW": [5.6, 7.0, 8.0], "RPBE": [7.7, 8.8, 9.5], "range": [2.6, 2.2, 1.8], "range_without_RPBE": [0.6, 0.4, 0.3]}}, "backward": {"rev-vdW-DF2_zero_point_change_to_the_top_eV": -0.12, "rev-vdW-DF2_prefactor_over_the_top_at_300_°C_per_s": "2.5e+12", "log10_rate_constant_per_s": {"rev-vdW-DF2": [3.5, 5.0, 6.1], "r²SCAN+rVV10": [2.3, 4.0, 5.3], "optB88-vdW": [3.6, 5.2, 6.2], "RPBE": [4.1, 5.6, 6.6], "range": [1.8, 1.6, 1.3], "range_without_RPBE": [1.3, 1.2, 0.9]}}}, "in_rev-vdW-DF2": {"apart": {"acac*": "O to 1 Ir (×2); C to 1 Ir (×2)", "O*": "O to 3 Ir", "CH3C(O)CC(CH3)O*": "O to 1 Ir (×2); C to 2 Ir", "OH*": "O to 2 Ir"}, "along_the_path": {"before": {"eV_against_the_top_on_the_structures_mesh": -0.44, "parting_C7–H8_Å": 1.11, "forming_H8–O15_Å": 2.18, "bonded": "O to 1 Ir (×2); C to 1 Ir; O to 3 Ir"}, "top": {"eV_against_the_top_on_the_structures_mesh": 0.0, "parting_C7–H8_Å": 1.28, "forming_H8–O15_Å": 1.4, "bonded": "O to 1 Ir (×2); C to 1 Ir; O to 2 Ir"}, "after": {"eV_against_the_top_on_the_structures_mesh": -0.57, "parting_C7–H8_Å": 1.96, "forming_H8–O15_Å": 0.99, "bonded": "O to 1 Ir (×2); C to 1 Ir; O to 2 Ir"}}, "at_the_top": {"bonds_to_the_slab_Å": {"O6–Ir(s)": [2.1], "C7–Ir(s)": [2.12], "O14–Ir(s)": [2.1], "O15–Ir(s)": [2.06, 2.07]}, "own_bonds_Å": {"C1–C5": 1.51, "C5–O6": 1.27, "C5–C7": 1.47, "C7–H8": 1.28, "C7–C9": 1.47, "C9–C10": 1.51, "C9–O14": 1.27}, "bader_charge_e": -1.03, "bader_charges_e": {"C1": 0.02, "C5": 0.8, "O6": -1.05, "C7": -0.27, "C9": 0.8, "C10": 0.02, "O14": -1.05, "O15": -0.84}, "work_function_eV": {"clean": 5.75, "with_it": 4.17}, "d_band_centre_of_the_bonded_atoms_when_clean_eV": -2.13, "largest_move_of_a_slab_atom_Å": 0.08, "wavenumbers_cm-1": "821i 35 54 122 135 163 170 233 246 271 280 300 325 352 452 484 543 615 627 639 726 819 934 964 978 988 1008 1053 1165 1256 1279 1331 1343 1374 1416 1418 1434 1443 1493 2958 2964 3021 3028 3057 3060", "structure_Å": "C1 0.00 0.00 4.22; H2 -0.50 0.69 4.91; H3 1.08 0.03 4.42; H4 -0.36 -1.02 4.39; C5 -0.27 0.37 2.78; O6 -0.87 -0.56 2.15; C7 0.09 1.63 2.14; H8 -1.03 2.24 2.03; C9 0.89 2.67 2.80; C10 1.02 2.85 4.29; H11 1.72 2.10 4.71; H12 0.05 2.73 4.80; H13 1.42 3.85 4.49; O14 1.45 3.61 2.15; O15 -2.15 2.91 1.54; Ir(s) -1.12 -0.81 0.08; Ir(s) 0.28 1.52 0.04; Ir(s) 1.60 3.89 0.07; Ir(s) -2.53 1.56 0.02; Ir(s) -1.17 3.93 0.02"}}, "run_times": ["a search for a fragment's poses with the learned potential PET-MAD (110 atoms): 351 s on 16 vCPUs (AMD EPYC).", "a search for a step's saddles with the learned potential PET-MAD (111 atoms): 2,116 s on 16 vCPUs (AMD EPYC).", "rev-vdW-DF2 search for a saddle and its ends in our DFT code, with the learned potential PET-MAD choosing the steps (111 atoms): 854 s on 16 vCPUs (AMD EPYC).", "rev-vdW-DF2 relaxation of a slab in our DFT code (96 atoms): 58 s on 16 vCPUs (AMD EPYC).", "rev-vdW-DF2 single point on a slab in our DFT code, with a search for lower electronic states, 3 runs (96 to 111 atoms): 37 to 456 s each on 16 vCPUs (AMD EPYC).", "r²SCAN+rVV10 single point on a slab in our DFT code, with a search for lower electronic states, 2 runs (96 to 111 atoms): 263 to 276 s each on 16 vCPUs (AMD EPYC).", "optB88-vdW single point on a slab in our DFT code, with a search for lower electronic states, 2 runs (96 to 111 atoms): 70 to 94 s each on 16 vCPUs (AMD EPYC).", "RPBE single point on a slab in our DFT code, with a search for lower electronic states, 2 runs (96 to 111 atoms): 52 to 70 s each on 16 vCPUs (AMD EPYC).", "searches for saddles and their ends with a learned potential, and not DFT (111 atoms): 23 s on one shared H100.", "rev-vdW-DF2 force constants of an adsorbate by finite differences in our DFT code, 3 runs (111 atoms): 736 to 957 s each on 16 vCPUs (AMD EPYC)."]}